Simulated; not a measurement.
{"molecule": "LuCl3", "what": "How lutetium trichloride ionises, takes up an electron and breaks into ions, in the gas", "formula": "Cl3Lu", "about": "Each species is calculated as one molecule in vacuum, in its lowest form found. Molecules are chosen to fill series, and some have never been made.", "series": ["The ions of MCl3, in the gas", "The ions of LuX3, in the gas", "The ions of LuClₙ, in the gas", "Ions by the loss of Cl from MCl3, in the gas", "Ions by the loss of X from LuX3, in the gas", "Ions by the loss of Cl from LuClₙ, in the gas"], "method": {"program": "PySCF 2.15.1, with density fitting. Our own code converges most of its orbitals, by direct minimisation, moves the atoms, and does some of its sums in a faster order.", "structures": "Relaxed in ωB97X-D3(BJ) and def2-TZVP (def2-SVP on C and H past 12 atoms), with core potentials beyond Kr, and with diffuse s and p functions for an anion. Differences of its forces gave the harmonic vibrations. Hirshfeld's charges and spins rest on spherical, spin-restricted Hartree–Fock atoms in their ground configurations, with fractional fillings.", "search": "A neutral's shapes, conformers and spins were searched with the learned potential OrbMol-v2, and then with DFT. Each ion was relaxed in its likely spins, first in def2-SVP, from the neutral's structure, from forms that the potential proposed and, with up to 8 atoms, from stretched and bent ones. It's the lowest form that any start reached, even if its bonds changed. Other isomers weren't searched for, and may lie lower.", "energies": "Differences of single points on those structures, with all electrons and scalar relativity (X2C), in x2c-TZVPPall with diffuse s, p and d functions (on H, x2c-TZVPall with a diffuse s). Each electronic state is the lowest found in ωB97X-D3(BJ), and the other methods start from it. Open shells are unrestricted, and so is a singlet where that was found to lower it. The main method is ωB97M-V, whose VV10 term is added after convergence, and B2GP-PLYP is a double hybrid. Each species has the spin that is lowest in ωB97M-V, unless all three other functionals put another lower. PBE0, and r²SCAN more so, tend to spread a hole or an extra electron too widely, which makes such ions too stable. An anion counts only if it holds its electron, in ωB97M-V and at its own structure, since the energy of one that doesn't depends on the basis.", "CCSD(T)": "On BHandHLYP's determinant of the same state, in x2c-QZVPPall with diffuse s to f functions (on H, x2c-TZVPPall with diffuse s and p). The empty orbitals are cut to the natural ones with fillings over about 10⁻⁴, and MP2 adds the rest. The valence is correlated, with the outer core of groups 1 to 12 and the filled d shell of groups 13 and 14. It isn't extrapolated to a complete basis.", "shared_terms": "Every method's value includes the same spin–orbit shift, from two-component X2C with Boettger's screening, in a split-valence basis, with 30% exact and 70% non-collinear Slater exchange, whose spin part is scaled where a transition metal's spin would otherwise change. In tests that scaling itself lowered a state by up to 0.14 eV (2% of an ionisation energy), and which states had it isn't recorded. The shift can also miss much of a degenerate level's lowering, which matters most in small radicals of heavy metals. Adiabatic values and thresholds are for 0 K, with the same unscaled zero-point energies. Vertical ones have none. An affinity is positive where the anion lies below the neutral.", "neutrals_whose_search_was_refined_in_PBE0-D3(BJ)_in_dft": ["LuCl3", "LuCl2"]}, "checks_against_measurements": ["On 24 measured vertical ionisation energies of transition metals' compounds (d⁰ and d¹⁰ halides and oxides, metallocenes and two carbonyls), ωB97M-V is off by a mean of 0.22 eV (2.3%), which passes the limit of 5% that was set beforehand, as do its trends. It had no case like this one, so this counts as unchecked.", "On 23 measured adiabatic ionisation energies of transition metals' compounds (small oxides, carbonyls, Cp compounds and three monofluorides), ωB97M-V is off by a mean of 0.22 eV (2.9%), which passes the limit of 5% that was set beforehand, as do its trends. It had no case like this one, so this counts as unchecked.", "On 36 measured adiabatic electron affinities of transition metals' compounds (mostly oxides and carbonyls, with only two halides), ωB97M-V is off by a mean of 0.20 eV (9.8%), which passes the limit of 12% that was set beforehand, as do its trends. It had no case like this one, so this counts as unchecked.", "On 14 measured vertical detachment energies (two thirds of them of metal halides' closed-shell anions), ωB97M-V is off by a mean of 0.13 eV (2.7%), but that is too few to judge. It gave no value for 1 more. Its mean signed error is -2.0%, and its largest is 0.22 eV. Its differences between related molecules are 17% off, and 5 of the 5 that are clearly not zero have the right sign. The other methods' mean errors are PBE0-D3(BJ) 11.1% on 14, r²SCAN-D4 15.0% on 14, B2GP-PLYP-D3(BJ) 5.4% on 14, CCSD(T) 1.2% on 14.", "On 16 measured thresholds of dissociative ionisation (of halomethanes, three hydrides and three carbonyls), ωB97M-V is off by a mean of 0.25 eV (2.1%), which passes the limit of 3% that was set beforehand, as do its trends. It had no case like this one, so this counts as unchecked.", "Vertical affinities and the other thresholds have no check of their own."], "check_of_the_search": "120 of these molecules, of up to 25 atoms, were drawn at random and calculated again from other starts, with twice the search. Of 63 main-group ones, 59 kept their ionisation energies and adiabatic affinity within 0.05 eV (about 0.5% of an ionisation energy), and in 1 a value changed by over 0.2 eV or only one search found the ion. Of 57 with a transition metal, 54 kept their ionisation energies and adiabatic affinity within 0.05 eV (about 0.5% of an ionisation energy), and in none a value changed by over 0.2 eV or only one search found the ion.", "check_in_a_second_code": "Psi4 1.11 repeated ωB97M-V's single points for 56 small molecules drawn at random, from its own first guess and with no search for the electronic state. Of 99 adiabatic ionisation energies and affinities, 88 agree within 0.02 eV (about 0.2% of an ionisation energy, or 1% of an affinity), and 9 differ by over 0.1 eV. In 8 of those Psi4's total energies are the higher, as they would be if it stopped in a higher state. The median difference is 0.3 meV. ", "ionisation": {"vertical_ionisation_energy": {"eV": {"ωB97M-V": 11.57, "PBE0-D3(BJ)": 11.01, "r²SCAN-D4": 10.7, "B2GP-PLYP-D3(BJ)": 11.39, "CCSD(T)": 11.71}, "agreement": "They agree on its sign, and span 1.01 eV (9% of ωB97M-V's).", "of_which_eV": {"spin–orbit": 0.0}}, "adiabatic_ionisation_energy": {"eV": {"ωB97M-V": 10.77, "PBE0-D3(BJ)": 10.56, "r²SCAN-D4": 10.51, "B2GP-PLYP-D3(BJ)": 10.75, "CCSD(T)": 10.85}, "agreement": "They agree on its sign, and span 0.34 eV (3% of ωB97M-V's).", "of_which_eV": {"zero-point": 0.0, "spin–orbit": 0.0}}, "the_ion's_relaxation_from_the_neutral's_structure_in_ωB97M-V_eV": -0.81, "the_orbital_that_is_emptied_in_ωB97M-V": {"percent_on": {"Cl 3p": 99}, "rms_radius_Å": 2.6, "without_that_electron_it_is_a": "doublet"}}, "attachment": {"vertical_electron_affinity": {"eV": {"ωB97M-V": 1.33, "PBE0-D3(BJ)": 1.48, "r²SCAN-D4": 1.56, "B2GP-PLYP-D3(BJ)": 1.39, "CCSD(T)": 1.34}, "agreement": "They agree on its sign, and span 0.23 eV (17% of ωB97M-V's).", "of_which_eV": {"spin–orbit": 0.0}}, "adiabatic_electron_affinity": {"eV": {"ωB97M-V": 1.46, "PBE0-D3(BJ)": 1.58, "r²SCAN-D4": 1.61, "B2GP-PLYP-D3(BJ)": 1.55, "CCSD(T)": 1.58}, "agreement": "They agree on its sign, and span 0.15 eV (10% of ωB97M-V's).", "of_which_eV": {"zero-point": 0.01, "spin–orbit": 0.0}}, "anion's_vertical_detachment_energy": {"eV": {"ωB97M-V": 1.66, "PBE0-D3(BJ)": 1.79, "r²SCAN-D4": 1.81, "B2GP-PLYP-D3(BJ)": 1.73, "CCSD(T)": 1.73}, "agreement": "They agree on its sign, and span 0.15 eV (9% of ωB97M-V's).", "of_which_eV": {"spin–orbit": 0.0}}, "the_ion's_relaxation_from_the_neutral's_structure_in_ωB97M-V_eV": -0.13, "the_extra_electron's_orbital_in_the_relaxed_anion_in_ωB97M-V": {"percent_on": {"Lu 6s": 48, "Lu 5d": 21, "Cl 3p": 4, "beyond the free atoms' filled and partly filled shells": 25}, "rms_radius_Å": 2.1, "without_that_electron_it_is_a": "singlet"}}, "breaking": {"a_threshold_is": "The least energy that an electron has to bring, for two parts at rest in their lowest forms. An ion can appear later than that, since no barrier or rate of breaking is calculated, and attachment happens only at the molecule's resonances, which aren't calculated either. A negative threshold means that the step gives out energy. To break a bond into neutrals or an ion pair, an electron usually has to excite the molecule first, which can take several eV more than the energy given. Only the breaks that are listed were calculated, and another, such as one within a ligand or the loss of H2 or HX, may need less.", "breaks": [{"parts": [{"species": "LuCl2", "name": "lutetium dichloride", "spins": {"LuCl2": "doublet", "LuCl2⁺": "singlet", "LuCl2⁻": "singlet"}, "in_ωB97M-V_eV": {"adiabatic ionisation energy": 6.95, "adiabatic electron affinity": 1.83}}, {"species": "Cl", "name": "chlorine atom", "spins": {"Cl": "doublet", "Cl⁺": "triplet", "Cl⁻": "singlet"}, "in_ωB97M-V_eV": {"adiabatic ionisation energy": 12.99, "adiabatic electron affinity": 3.59}}], "thresholds": [{"bond dissociation energy at 0 K": "LuCl3 → LuCl2 + Cl", "eV": {"ωB97M-V": 5.23, "PBE0-D3(BJ)": 5.1, "r²SCAN-D4": 5.23, "B2GP-PLYP-D3(BJ)": 5.13, "CCSD(T)": 5.16}, "agreement": "They agree on its sign, and span 0.13 eV (2% of ωB97M-V's).", "of_which_eV": {"zero-point": -0.03, "spin–orbit": -0.03}}, {"dissociative ionisation": "e⁻ + LuCl3 → LuCl2⁺ + Cl + 2 e⁻", "eV": {"ωB97M-V": 12.18, "PBE0-D3(BJ)": 12.1, "r²SCAN-D4": 12.19, "B2GP-PLYP-D3(BJ)": 12.14, "CCSD(T)": 12.12}, "agreement": "They agree on its sign, and span 0.09 eV (1% of ωB97M-V's).", "of_which_eV": {"zero-point": -0.02, "spin–orbit": -0.03}, "dissociation_energy_of_LuCl3⁺_into_these_in_ωB97M-V_eV": 1.41}, {"dissociative ionisation": "e⁻ + LuCl3 → LuCl2 + Cl⁺ + 2 e⁻", "eV": {"ωB97M-V": 18.21, "PBE0-D3(BJ)": 18.07, "r²SCAN-D4": 18.25, "B2GP-PLYP-D3(BJ)": 18.01, "CCSD(T)": 18.06}, "agreement": "They agree on its sign, and span 0.24 eV (1% of ωB97M-V's).", "of_which_eV": {"zero-point": -0.03, "spin–orbit": -0.01}, "dissociation_energy_of_LuCl3⁺_into_these_in_ωB97M-V_eV": 7.44}, {"dissociative attachment": "e⁻ + LuCl3 → LuCl2⁻ + Cl", "eV": {"ωB97M-V": 3.39, "PBE0-D3(BJ)": 3.48, "r²SCAN-D4": 3.76, "B2GP-PLYP-D3(BJ)": 3.41, "CCSD(T)": 3.34}, "agreement": "They agree on its sign, and span 0.42 eV (12% of ωB97M-V's).", "of_which_eV": {"zero-point": -0.04, "spin–orbit": -0.03}, "dissociation_energy_of_LuCl3⁻_into_these_in_ωB97M-V_eV": 4.86}, {"dissociative attachment": "e⁻ + LuCl3 → LuCl2 + Cl⁻", "eV": {"ωB97M-V": 1.64, "PBE0-D3(BJ)": 1.58, "r²SCAN-D4": 1.66, "B2GP-PLYP-D3(BJ)": 1.62, "CCSD(T)": 1.63}, "agreement": "They agree on its sign, and span 0.08 eV (5% of ωB97M-V's).", "of_which_eV": {"zero-point": -0.03, "spin–orbit": 0.01}, "dissociation_energy_of_LuCl3⁻_into_these_in_ωB97M-V_eV": 3.1}, {"ion pair": "e⁻ + LuCl3 → LuCl2⁺ + Cl⁻ + e⁻", "eV": {"ωB97M-V": 8.59, "PBE0-D3(BJ)": 8.58, "r²SCAN-D4": 8.62, "B2GP-PLYP-D3(BJ)": 8.63, "CCSD(T)": 8.59}, "agreement": "They agree on its sign, and span 0.05 eV (1% of ωB97M-V's).", "of_which_eV": {"zero-point": -0.02, "spin–orbit": 0.01}}]}], "notes": ["In ωB97M-V the lowest dissociative ionisation here is e⁻ + LuCl3 → LuCl2⁺ + Cl + 2 e⁻, at 12.18 eV. It's the lowest in the other methods too.", "In ωB97M-V the lowest dissociative attachment here is e⁻ + LuCl3 → LuCl2 + Cl⁻, at 1.64 eV. It's the lowest in the other methods too."]}, "structures": [{"species": "LuCl3", "spin": "singlet", "in_ωB97X-D3(BJ)": {"parts": [{"part": "Lu", "count": 1, "Hirshfeld_charge_e": 0.84}, {"part": "Cl", "count": 3, "distances_Å": {"Lu–Cl": 2.385}, "Hirshfeld_charge_e": -0.28}], "angles_degrees": {"Cl–Lu–Cl": [120]}, "zero_point_energy_eV": 0.079, "harmonic_wavenumbers_cm⁻¹": "38 79 81 346 368 368", "atoms_Å": "Lu 0.000 0.000 0.000; Cl 0.767 1.711 1.473; Cl 0.113 -2.287 0.665; Cl -0.874 0.578 -2.142"}}, {"species": "LuCl3⁺", "spin": "doublet", "⟨S²⟩_in_ωB97M-V": 0.76, "starts_relaxed": {"by the learned potential": 18, "by DFT": 7}, "in_ωB97X-D3(BJ)": {"parts": [{"part": "Lu", "count": 1, "Hirshfeld_charge_e": 1.08, "Hirshfeld_spin": 0.01}, {"part": "Cl", "count": 2, "distances_Å": {"Lu–Cl": 2.445}, "Hirshfeld_charge_e": 0.04, "Hirshfeld_spin": 0.5}, {"part": "Cl", "count": 1, "distances_Å": {"Lu–Cl": 2.307}, "Hirshfeld_charge_e": -0.16, "Hirshfeld_spin": 0.0}], "angles_degrees": {"Cl–Lu–Cl": [66, 116]}, "zero_point_energy_eV": 0.084, "harmonic_wavenumbers_cm⁻¹": "60 65 197 266 354 411", "atoms_Å": "Lu 0.000 0.000 0.000; Cl -0.017 0.958 2.250; Cl -0.588 -1.592 1.758; Cl -1.711 0.663 -1.399"}}, {"species": "LuCl3⁻", "spin": "doublet", "⟨S²⟩_in_ωB97M-V": 0.75, "starts_relaxed": {"by the learned potential": 18, "by DFT": 7}, "in_ωB97X-D3(BJ)": {"parts": [{"part": "Lu", "count": 1, "Hirshfeld_charge_e": 0.17, "Hirshfeld_spin": 0.92}, {"part": "Cl", "count": 3, "distances_Å": {"Lu–Cl": 2.455}, "Hirshfeld_charge_e": -0.39, "Hirshfeld_spin": 0.03}], "angles_degrees": {"Cl–Lu–Cl": [112]}, "zero_point_energy_eV": 0.069, "harmonic_wavenumbers_cm⁻¹": "66 70 76 299 304 305", "atoms_Å": "Lu 0.000 0.000 0.000; Cl 1.132 1.774 1.263; Cl 1.202 -2.137 0.118; Cl -0.489 0.665 -2.311"}}], "run_times": ["ωB97X-D3(BJ) relaxations of a neutral species, with its vibrations, and its single points in four functionals and with spin–orbit coupling, and its ions at that structure, its Hartree–Fock orbitals and its dipole in small fields, in PySCF, 3 runs (1 to 4 atoms): 20 to 631 s each on 4 vCPUs (AMD EPYC).", "CCSD(T) in a quadruple-zeta basis, in PySCF, 9 runs (3 to 4 atoms): 82 to 1,009 s each on 8 vCPUs (AMD EPYC, Intel Xeon).", "search over the ions' shapes, conformers and spins, with the learned potential OrbMol-v2, 2 runs (3 to 4 atoms): 18 to 26 s each on 4 vCPUs (AMD EPYC).", "ωB97X-D3(BJ) relaxations of a cation, with its vibrations, and its single points in four functionals and with spin–orbit coupling, in PySCF, 3 runs (1 to 4 atoms): 14 to 1,621 s each on 4 vCPUs (AMD EPYC).", "ωB97X-D3(BJ) relaxations of an anion, with its vibrations, and its single points in four functionals and with spin–orbit coupling, in PySCF, 3 runs (1 to 4 atoms): 13 to 1,291 s each on 4 vCPUs (AMD EPYC).", "CCSD(T) in a quadruple-zeta basis, in PySCF, 3 runs (1 atoms): 6 to 10 s each on 4 vCPUs (AMD EPYC)."]}